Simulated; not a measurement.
{"material": "amorphous Ge₃₆As₂₀Se₄₄", "nominal_atomic_percent": {"As": 20.0, "Ge": 36.0, "Se": 44.0}, "how_its_cells_were_made": "A learned potential (a NEP) cooled 6 melts of about 100 atoms (starting temperature 1200 K) at 0.7 K/ps, under 0.3 GPa, and another, PET-MAD, annealed them. VASP, in r²SCAN+rVV10 without spin, then relaxed each glass's atoms and volume at 0 K. The melts were cooled under a load, which was chosen to bring six trial glasses near their measured densities. So fast a quench leaves more disorder than a real glass has, and the composition may really crystallise or unmix.", "cell": "Number 6 of 6. One cell's values scatter about the glass's.", "atoms_in_the_cell": {"As": 20, "Ge": 36, "Se": 44}, "structure": {"method": "A learned potential's quench, last relaxed in r²SCAN+rVV10 by our DFT code.", "cubic_cell_side_angstrom": 13.893, "positions_angstrom": {"As": [[13.45, 9.52, 4.24], [9.29, 2.07, 1.18], [9.11, 2.61, 10.01], [7.15, 12.36, 9.37], [1.87, 0.51, 8.6], [10.08, 1.76, 7.83], [11.9, 11.33, 3.58], [6.82, 6.88, 13.67], [4.44, 10.88, 3.03], [10.19, 11.43, 5.36], [5.14, 9.25, 1.34], [7.57, 4.84, 12.34], [3.91, 7.45, 2.42], [6.84, 2.43, 9.12], [7.55, 12.74, 6.97], [2.54, 3.75, 3.42], [4.83, 1.06, 2.29], [5.84, 4.02, 2.23], [10.75, 9.29, 6.46], [2.45, 1.73, 2.07]], "Ge": [[10.28, 10.29, 2.14], [13.2, 5.06, 0.37], [6.7, 8.67, 10.36], [11.9, 12.87, 6.41], [12.67, 0.16, 4.16], [3.88, 9.93, 13.04], [2.23, 13.64, 12.36], [1.53, 0.79, 6.19], [8.33, 0.21, 2.82], [4.78, 5.76, 0.84], [10.07, 5.22, 12.52], [10.54, 1.46, 13.07], [10.65, 3.34, 2.94], [0.87, 10.91, 5.78], [13.64, 10.6, 13.06], [1.66, 7.9, 1.51], [13.29, 6.88, 11.05], [3.4, 5.48, 7.92], [4.68, 0.05, 11.93], [5.27, 12.31, 5.93], [8.88, 8.29, 5.22], [4.01, 1.74, 8.13], [7.61, 3.71, 0.61], [12.45, 2.76, 8.05], [2.91, 2.77, 13.74], [13.74, 5.7, 8.04], [0.05, 4.25, 3.85], [6.77, 6.84, 6.94], [10.25, 11.97, 13.01], [1.76, 9.04, 8.64], [2.66, 10.93, 10.26], [5.04, 0.76, 4.77], [5.52, 0.34, 9.62], [4.34, 12.72, 1.43], [7.65, 1.26, 7.12], [10.37, 8.91, 10.45]], "Se": [[5.07, 5.36, 6.23], [8.67, 5.99, 5.81], [6.57, 11.63, 3.89], [0.29, 4.75, 10.14], [5.15, 7.78, 12.02], [1.74, 12.87, 4.63], [8.8, 11.97, 1.31], [6.93, 2.25, 5.06], [1.65, 8.57, 13.06], [5.04, 2.23, 12.78], [3.26, 2.46, 5.47], [13.35, 7.97, 8.66], [13.46, 11.48, 7.64], [9.39, 9.69, 8.41], [11.14, 9.73, 0.01], [12.95, 2.94, 1.88], [2.5, 9.3, 6.35], [10.31, 1.04, 4.24], [0.72, 12.33, 11.04], [7.83, 5.43, 2.32], [13.48, 2.15, 5.7], [11.61, 3.35, 12.06], [10.88, 13.54, 8.51], [12.24, 10.32, 10.87], [13.78, 6.56, 2.37], [6.68, 8.98, 5.91], [3.16, 12.42, 8.33], [12.01, 13.65, 13.77], [3.33, 7.37, 9.36], [3.48, 3.71, 9.48], [2.1, 12.51, 0.56], [1.53, 5.51, 6.42], [2.81, 5.13, 13.49], [1.2, 1.89, 12.32], [9.14, 8.34, 2.85], [5.82, 12.43, 13.43], [11.73, 4.93, 7.15], [7.03, 6.56, 9.29], [5.65, 10.43, 9.14], [1.08, 10.04, 2.46], [8.47, 9.34, 11.82], [10.91, 6.09, 0.62], [9.0, 0.66, 11.4], [10.77, 6.47, 10.43]]}}, "density": {"method": "The volume that VASP's r²SCAN+rVV10 gave after the learned potential's quench.", "known_error": "It was about 4% under the measured density in 32 chalcogenide glasses and films.", "g_per_cm3": 4.7}, "thermal_conductivity": {"method": "Calculated by the harmonic theory of Allen and Feldman, in r²SCAN+rVV10 without spin, by our plane-wave PAW DFT code. That relaxed the cell's atoms again at its volume, to 0.003 eV/Å, and found its force constants by perturbation theory, at 300 eV and Γ. They were interpolated to 4×4×4 wavevectors, with the long-ranged forces of the Born charges. A mode's diffusivity sums its couplings to the others by the heat flux, and we gave that sum's delta function a Gaussian's standard deviation of 0.42 meV, which is four spacings of the lower half of the modes. The modes have Bose–Einstein statistics, and the structure is frozen at every temperature. Anharmonicity, the long free paths of sound waves, any electrons' heat and a film's interfaces are left out.", "known_error": "It usually reads low, and it failed its check on changes. For about 35 chalcogenide glasses and films at room temperature, it gave a median of about 0.75 of the measured value, and 0.6 to 1.15 for eight in ten. Most bulk selenides read about 0.7, as did Ge₂Sb₂Te₅, the best-measured film, while one laboratory's films and two Te-rich glasses mostly read high. It followed the changes among bulk Ge–Ga–Se glasses, but among like tellurides it did worse than assuming none. Other temperatures are unchecked, and many such glasses soften or crystallise below 600 K.", "at_300_k_w_per_m_k": 0.201, "along_x_y_and_z_at_300_k_w_per_m_k": [0.197, 0.215, 0.189], "by_temperature_w_per_m_k": {"100 K": 0.178, "150 K": 0.191, "200 K": 0.196, "250 K": 0.199, "300 K": 0.201, "400 K": 0.202, "500 K": 0.203, "600 K": 0.204}}, "dielectric_response": {"method": "Perturbation theory in r²SCAN+rVV10 by our DFT code, on one shifted k-point, with the ions' part from the harmonic modes at Γ. One soft mode can dominate that part in a cell.", "known_error": "These weren't checked against measurements, and defect levels in a quenched cell's gap can inflate them. In 99 chalcogenide cells the electronic constant was a median 6% above that of a method in VASP, and the static one 9%. In this cell, the program warned that the k-points may be too few for this response.", "electronic_dielectric_constant": 10.6, "static_dielectric_constant": 16.6, "mean_born_charges_e": {"As": -0.22, "Ge": 2.2, "Se": -1.7}}, "run_times": ["r²SCAN+rVV10 relaxation, perturbation theory with a field and Allen–Feldman sums in our DFT code (100 atoms): 959 s on 16 vCPUs (AMD EPYC)."]}